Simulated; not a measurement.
{"formula": "Sr2ZrNbO6", "space_group": "P4/mmm", "property": "magnetic moments under pressure", "method": {"name": "r²SCAN, from cells of slightly less and more volume with the shape and atoms relaxed, at 0 K", "program": "dft", "known_error": "In our tests of r²SCAN on three strongly magnetic metals, the net moment's fall with pressure was within 12% of the measured one in two of them, but three times too small in YFe₂, and in 29 crystals whose d ln m/d ln V was 1 or more, another meta-GGA found no magnetic order in half, and typically differed by a factor of two in the rest."}, "notes": ["The remaining notes are on the crystal's structure and ground state.", "Without a U, r²SCAN can turn an insulating oxide or halide with moments into a metal.", "r²SCAN can give a metal moments that are too large, or that the real one lacks, and can choose the wrong order."], "structure": {"cell": {"a": 4.092, "c": 8.201}, "sites": [["Sr", "2g", 0, 0, 0.2533], ["Zr", "1c", 0.5, 0.5, 0], ["Nb", "1d", 0.5, 0.5, 0.5], ["O", "2e", 0, 0.5, 0.5], ["O", "2f", 0, 0.5, 0], ["O", "2h", 0.5, 0.5, 0.2546]], "relaxed_in": "r²SCAN", "starting_structure": "a calculated one from the Alexandria database"}, "values": {"log_moment_slope_with_log_volume": 1.21, "hydrostatic_bulk_modulus_GPa": 175}, "ground_state": {"method": "r²SCAN", "program": "dft", "energy_above_hull_meV_per_atom": 47, "magnetic_order": "antiferromagnetic"}, "notes_on_the_results": {"notes": ["With 2% less and more volume (steps of 0.02 in ln V), and the shape and atoms relaxed, in the same magnetic order, the pressure changes by +3.65 and −3.35 GPa, which is a bulk modulus of 175 GPa. Each 1% of volume changes a by 0.33% and c by 0.34%.", "The integral of the spin density's size, which is 0.07 μB per atom, changes by −2.61% when squeezed and by +2.22% when stretched, so d ln m/d ln V is 1.21."]}, "run_times": {"this_property": ["r²SCAN relaxation in a fixed cell, 5 runs (20 atoms, 324 k-points, spin-polarised): from 25 s (1 step) to 55 s (2 steps) on 16 vCPUs, summing to 3.5 min."]}}